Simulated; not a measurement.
{"formula": "MoS2", "space_group": "P6_3/mmc", "property": "point defect", "of": {"defect": "F on S's site"}, "method": {"name": "r²SCAN+rVV10 supercell at one k-point, searched from several starting structures in PBEsol, corrected for its size, and set against HSE06's band edges, with the energies of the states that are stable or nearly so from a larger supercell of 114 atoms", "program": "VASP 6.6.1, with our DFT code for the band edges and the permittivity, and pydefect 0.10.1 for the correction", "known_error": "Twenty donors' levels were 0.15 eV from measured ones on average, but the seven deeper than 0.1 eV were 0.4 off and the worst 1.4; formation energies were 0.5 eV off for Schottky and Frenkel pairs, nearly all in halides, and a like calculation of neutral oxygen vacancies was 0.8 eV off; those tests had no larger supercell."}, "notes": ["Charges from +1 to −1 were calculated, in a supercell of 54 atoms whose images lie 9.5 Å apart. There, at one mean-value k-point, away from Γ, VASP relaxed nine defect structures with PBEsol, and then, with r²SCAN+rVV10, the best at each charge that the defect held. A relaxation stops, often at its first step in the second functional, once it is predicted to gain under 4 meV more in the first or 8 meV in the second, and that gain is counted. One that runs out of steps may have up to 50 meV left. The size correction (after Kumagai and Oba) uses a static permittivity of 5.6 to 14.8 by axis.", "F₂ is taken as no richer than at 1000 K and 1 bar, and all else is at 0 K."], "caution": "Some of these results are doubtful; see the notes after them.", "values": {"host_band_gap_eV": 1.44, "stable_charges": [1, 0, -1], "transition_levels": [{"charges": "+1/0", "above_valence_band_eV": 0.71, "below_conduction_band_eV": 0.73}, {"charges": "0/-1", "above_valence_band_eV": 1.34, "below_conduction_band_eV": 0.09}], "formation_energy_with_fermi_level_at_valence_band_top_eV": {"+1": 0.66, "0": 1.37, "-1": 2.71}, "formation_energy_with_fermi_level_in_mid_gap_eV": 1.37, "growth_for_these_energies": {"favours_the_defect": "most", "chemical_potentials_from_elements_at_0_K_eV": {"F": -3.47, "S": -1.48}, "in_equilibrium_with": ["elemental Mo", "solid MoF₃ from the Materials Project"]}, "unpaired_electrons": {"+1": 0, "0": 1, "-1": 0}, "capture_of_a_carrier": {"charge_before": 1, "captures": "electron", "zero_phonon_line_eV": 0.73, "relaxation_energy_eV": 0.3, "mean_phonon_energy_meV": 27, "huang_rhys_factor": 11.0, "classical_barrier_to_nonradiative_capture_eV": 0.16, "emission_peak_if_radiative_eV": 0.43, "emission_width_at_300_K_eV": 0.3}}, "structure": {"cell": {"a": 3.176, "c": 12.514}, "sites": [["Mo", "2b", 0, 0, 0.25], ["S", "4f", "1/3", "2/3", 0.1258]], "relaxed_in": "r²SCAN+rVV10", "starting_structure": "a calculated one from the Materials Project"}, "ground_state": {"method": "r²SCAN+rVV10", "program": "our DFT code", "energy_above_hull_meV_per_atom": 5, "magnetic_order": "none"}, "notes_on_the_results": {"notes": ["The perfect crystal gains by a distortion that a defect or a carrier set off in another calculation, so it is probably unstable at 0 K, and these numbers are for the undistorted form.", "Aligned by the mean electrostatic potential, HSE06's valence-band top lies 0.28 eV below r²SCAN+rVV10's, and its conduction-band bottom 0.11 eV above r²SCAN+rVV10's, whose gap is 1.05 eV with the supercell's settings. Unless it is said below, a deep level stays put while those edges move, so its depth changes by that edge's shift.", "With r²SCAN+rVV10, VASP also relaxed the states that are stable or nearly so in a larger supercell, of 114 atoms whose images lie 13.8 Å apart, and corrected them likewise. That changed their energies by −0.10 eV at +1, +0.03 eV at 0 and −0.02 eV at −1. The results include those changes, while the structures, the relaxation that follows a capture and any other state's energy are the first cell's. Counting from the valence-band top, the first cell alone gave (+1/0) at 0.58 eV; (0/−1) at 1.40 eV. A still larger cell might move (+1/0) by up to as much again, either way.", "At a charge of +1, it has 3 Mo at 2.21 Å, where S had 3 Mo at 2.40 Å, and lies 0.3 Å off the site. At a charge of 0, with one unpaired electron and 73% of the atoms' spin on one Mo, it has 2 Mo at 2.15 Å, where S had 3 Mo at 2.40 Å, and lies 0.4 Å off the site. At a charge of −1, it has 2 Mo at 2.16 Å, where S had 3 Mo at 2.40 Å, and lies 0.5 Å off the site.", "At a charge of +1 the defect can capture an electron from the conduction-band bottom, which frees 0.73 eV. The atoms then move, by 2.4 amu^½ Å in mass-weighted distance, and give 0.30 eV to phonons, so the emission peaks at 0.43 eV. By the forces that set off that motion, the phonons' mean energy is 27 meV, and so the Huang–Rhys factor is 11. That makes the band 0.21 eV wide at half its height in the cold, and 0.30 eV at 300 K. The two states' parabolas cross 0.16 eV up, which is the classical barrier to capture without light. Any error in HSE06's gap passes into these energies. Stiff modes rule the phonons' mean energy, so the Huang–Rhys factor is a lower bound. In our tests in GaN, this method's emission peaks were 0.15 to 0.9 eV too low.", "The level (0/−1) lies inside r²SCAN's own conduction band, and would leave the gap if it moved with that edge to HSE06's. The level (0/−1) lies so near the conduction-band bottom that the charge −1 may not be stable. Only the nearest neighbours are listed, so longer bonds may be left out.", "The remaining notes are on the crystal's structure and ground state.", "The crystal lies 5 meV per atom above another structure of this formula, a measured one (COD 1531960) in space group P6_3/mmc too but with its atoms arranged differently.", "At its size, the gap in r²SCAN+rVV10 is typically 20 to 40% too narrow, by our tests, and can be under half the real one."]}, "run_times": {"this_property": ["Our DFT code, r²SCAN single point, 2 runs (6 atoms): 3 s (98 k-points) and 3 s (432 k-points) on 4 vCPUs.", "Our DFT code, r²SCAN single point with band energies, 4 runs (6 atoms): from 3 s (98 k-points, bands at 6 k-points) to 6 s (243 k-points, bands at 4 k-points) on 4 vCPUs, summing to 18 s.", "Our DFT code, HSE06 single point with band energies (6 atoms, 243 k-points, bands at 3 k-points): 27 s on 16 vCPUs (AMD EPYC).", "Our DFT code, r²SCAN DFPT Γ-point phonons, permittivity and Born charges with their ground state (6 atoms, 243 k-points, 243-point k-mesh for the density and further k-points of its own for the field's response): 13 s on 16 vCPUs (AMD EPYC).", "pydefect, finite-size charge corrections, 11 runs: 3 s each on 4 vCPUs (Intel Xeon), summing to 33 s.", "Its runs, timed or not, include those on the perfect crystal, and any on an element, but not those behind its hull of competing phases."]}}